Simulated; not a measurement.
{"formula": "BaPd3Sn", "space_group": "Imma", "property": "Bader charges", "method": {"name": "r²SCAN, with Bader's analysis of the density", "program": "our DFT code", "known_error": "In our tests on over 100 crystals, our DFT code's and VASP's mean charges of an element differed by 0.01 e in the median, and by about 0.3 e at most, in perchlorates, where our DFT code's match a calculation with all the electrons."}, "notes": ["Sites are numbered by element in the order of the structure's list, and are given only where an element's atoms differ by 0.05 e or more.", "A Bader charge is not an oxidation state: in a salt it's usually smaller, and in an alloy it also counts how the atoms share the space.", "Our own script averages the atoms' charges, and gives any maximum of the density on a bond between two like atoms of a non-metal or metalloid to those atoms.", "Electrons between the atoms, as in an electride, count as an atom's unless the density has a maximum there.", "The values leave out spin–orbit coupling."], "values": {"mean_charges_e": {"Ba": 1.35, "Pd": -0.56, "Sn": 0.33}, "charges_of_unlike_sites_e": {"Pd1": -0.49, "Pd2": -0.59}, "mean_basin_volumes_Å3": {"Ba": 27.7, "Pd": 23.1, "Sn": 23.2}}, "structure": {"cell": {"a": 5.75, "b": 9.518, "c": 8.79}, "sites": [["Ba", "4e", 0, 0.25, 0.4532], ["Pd", "4e", 0, 0.25, 0.8608], ["Pd", "8g", 0.25, 0.5287, 0.25], ["Sn", "4a", 0, 0, 0]], "relaxed_in": "r²SCAN", "starting_structure": "a calculated one from the Alexandria database"}, "ground_state": {"method": "r²SCAN", "program": "our DFT code", "energy_above_hull_meV_per_atom": 35, "magnetic_order": "none"}, "run_times": {"this_property": ["Our DFT code, r²SCAN single point with Bader charges (10 atoms, 360 k-points): 21 s on 4 vCPUs (AMD EPYC)."]}}